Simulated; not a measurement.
{"formula": "Sc2FeAlC", "space_group": "P4/mmm", "property": "relaxed structure and formation energy", "method": {"name": "r²SCAN", "program": "dft", "known_error": "On magnetic metals in our tests, it missed measured formation enthalpies by 0.08 eV per atom and volumes by 2% on average. Its competing phases and elements may have used any of our builds. Put on one zero, their energies agreed within 0.13 meV per atom in nine of ten, but about one magnetic run in fifty ended in another state."}, "notes": ["A learned potential took the relaxation's first steps, and DFT finished it. No distortion of lower symmetry was looked for, except any that an order of spins or orbitals brings, so the crystal may be unstable against one.", "The hull is built from a list of measured and predicted phases of these elements, in the same method. Most of those were relaxed by a learned potential and then loosely by DFT, which in a few left the potential's cell as it was.", "In our tests the cohesive energies of 22 transition metals missed by 0.4 eV per atom on average, and a compound carries its elements' errors in proportion.", "The states at the Fermi level are averaged over about 0.1 eV.", "Our list of phases has no other structure of this formula, so none was compared.", "r²SCAN puts the magnetic metals Cr, Fe and Co too low in energy beside many of their compounds, so one that has been made can seem unstable, most of all where that element is among its competing phases. In our tests, the formation energies of CoSb, Co₂P, Zr₂Co, HfCo₂, FeGe, FeSi and Cr₃Si lay about 0.1 to 0.2 eV per atom above measured ones, but those of Pt's alloys with Cr or Fe (CrPt₃, FePt, FePt₃ and Fe₃Pt) lay about as far below.", "r²SCAN can give a metal moments that are too large, or that the real one lacks, and can choose the wrong order."], "values": {"formation_energy_eV_per_atom": -0.454, "energy_above_hull_meV_per_atom": 92, "cohesive_energy_eV_per_atom": 5.24, "band_gap_eV": 0.0, "states_at_fermi_level_per_eV_per_atom": 0.39, "unenhanced_sommerfeld_coefficient_mJ_per_K2_per_mol_of_atoms": 0.92, "density_g_per_cm3": 3.95, "volume_Å3_per_atom": 15.53, "magnetic_order": "antiferromagnetic", "kind_of_order_is_decided_in_this_method": true, "net_moment_μB_per_formula_unit": 0.0, "dimensions_of_bonding": 3, "is_polar": false, "nearest_neighbours_Å": {"Fe–C": 1.87, "Sc–C": 2.28, "Sc–Al": 2.95}, "neighbours": {"Sc": "2 C at 2.28 Å (180° apart), 4 Fe at 2.95 Å, 4 Al at 2.95 Å and 4 Sc at 3.22 Å", "Fe": "2 C at 1.87 Å (180° apart), 8 Sc at 2.95 Å and 4 Al at 3.22 Å", "Al": "8 Sc at 2.95 Å and 4 Fe at 3.22 Å [cuboctahedron]", "C": "2 Fe at 1.87 Å (180° apart) and 4 Sc at 2.28 Å [CFe₂Sc₄ octahedron]"}, "shortest_distances_of_other_pairs_Å": {"Fe–Fe": 3.74, "Al–Al": 3.74}, "lowest_mixture_of_other_formulas": [{"formula": "Sc3AlC", "space_group": "Pm-3m", "share_of_atoms": 0.425, "formation_energy_eV_per_atom": -0.695, "structure_is_from": "the Materials Project"}, {"formula": "Sc5Al3C4", "space_group": "P4/mbm", "share_of_atoms": 0.3, "formation_energy_eV_per_atom": -0.649, "structure_is_by_analogy": true}, {"formula": "Fe5Al", "space_group": "C2/m", "share_of_atoms": 0.24, "formation_energy_eV_per_atom": -0.138, "structure_is_by_analogy": true}, {"formula": "Sc4C3", "space_group": "I-43d", "share_of_atoms": 0.035, "formation_energy_eV_per_atom": -0.641, "structure_is_from": "the Materials Project"}], "energy_above_that_mixture_meV_per_atom": 92}, "structure": {"cell": {"a": 4.56, "c": 3.735}, "sites": [["Sc", "2e", 0, 0.5, 0.5], ["Fe", "1a", 0, 0, 0], ["Al", "1c", 0.5, 0.5, 0], ["C", "1b", 0, 0, 0.5]], "relaxed_in": "r²SCAN", "before_relaxation": {"source": "a calculated one from the Alexandria database", "space_group": "P4/mmm", "cell": {"a": 4.553, "c": 3.681}, "sites": [["Sc", "2e", 0, 0.5, 0.5], ["Fe", "1a", 0, 0, 0], ["Al", "1c", 0.5, 0.5, 0], ["C", "1b", 0, 0, 0.5]]}}, "notes_on_the_results": {"notes": ["The formation energy is relative to hcp Sc (ferromagnetic in r²SCAN, unlike the real metal; the moments lower that metal by about 40 meV per Sc atom), ferromagnetic bcc Fe, fcc Al and graphite."]}, "run_times": {"relaxation_and_ground_state": ["The learned potential PET-OMat, first guess at the structure, which DFT may not use (5 atoms): 7 s on 4 vCPUs (AMD EPYC).", "r²SCAN single point, 16 runs: from 4 s (5 atoms, 175 k-points, spin-polarised) to 19 s (5 atoms, 1,134 k-points, spin-polarised) on 4 vCPUs, summing to 2.4 min.", "r²SCAN single point, 2 runs (20 atoms, spin-polarised, light settings): 6 s (128 k-points) and 24 s (96 k-points) on 16 vCPUs.", "r²SCAN relaxation (5 atoms, 448 k-points, spin-polarised, 7 steps): 13 s on 4 vCPUs (AMD EPYC).", "r²SCAN relaxation, 4 runs (spin-polarised): from 7 s (5 atoms, 1,134 k-points, 7 steps) to 23 s (10 atoms, 216 k-points, 6 steps) on 16 vCPUs, summing to 47 s.", "r²SCAN single point with band energies (10 atoms, 576 k-points, bands at 157 k-points, spin-polarised): 26 s on 16 vCPUs (Intel Xeon).", "Together these used 38 vCPU-minutes."]}}